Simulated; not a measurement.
{"formula": "C4H14Cl4HgN2", "space_group": "P2_1/c", "property": "refractive index and optical absorption", "method": {"name": "r²SCAN+rVV10 by independent particles, moved to HSE06's gap, without excitons, local fields, phonons or spin–orbit coupling", "program": "dft", "known_error": "In our tests on 54 crystals with direct gaps over 1.2 eV, it missed the refractive index measured below the gap by 3% on average, while Abbe numbers were about a quarter too high, and absorption near the edge was often only half the measured."}, "notes": ["Local fields would lower the index and the absorption most for light polarised perpendicular to its layers. In our tests on four layered semiconductors, that index less the one within the layers was 0.2 to 0.6 too high, so a large birefringence may be half the real one, and a small one many times too small or of the wrong sign. If p, d or f levels of Hg form a band edge, spin–orbit coupling mixes them, which can brighten a weak or forbidden transition, though not one that parity forbids, and can shrink the spread between polarisations.", "The onsets share the error of HSE06's gap. In our tests on 150 semiconductors to which it gave 1 to 4 eV, HSE06 missed the measured gap by 0.3 eV on average, and was up to about 1 eV too narrow in ionic ones.", "The remaining notes are on the crystal's structure and ground state.", "The gap in r²SCAN+rVV10 is typically 20 to 30% too narrow, by our tests."], "values": {"refractive_index_at_long_wavelengths": 1.77, "electronic_permittivity": 3.13, "refractive_index_at_589_nm": 1.81, "refractive_index_at_589_nm_by_polarisation": {"perpendicular to the ab plane": 1.79, "along b": 1.81, "along a": 1.82}, "birefringence_at_long_wavelengths": 0.028, "birefringence_at_589_nm": 0.024, "abbe_number": 27, "onset_of_direct_absorption_at_1_per_μm_eV": 4.34, "onset_above_band_gap_eV": 0.96, "onset_of_direct_absorption_at_10_per_μm_eV": 4.41, "direct_absorption_at_589_nm_per_μm": 0, "efficiency_of_an_ideal_solar_cell_0.5_μm_thick_by_direct_absorption_percent": 0.0}, "structure": {"cell": {"a": 9.042, "b": 7.656, "c": 7.957, "beta": 103.21}, "sites": [["N", "4e", 0.2199, 0.0356, 0.5626], ["H", "4e", 0.1494, 0.045, 0.6469], ["H", "4e", 0.1601, 0.5249, 0.9519], ["H", "4e", 0.2445, 0.163, 0.5352], ["H", "4e", 0.3176, 0.6957, 0.1699], ["H", "4e", 0.4006, 0.6428, 0.8958], ["H", "4e", 0.4141, 0.5044, 0.2605], ["H", "4e", 0.4498, 0.181, 0.4242], ["Hg", "2a", 0, 0, 0], ["C", "4e", 0.3586, 0.5683, 0.1401], ["C", "4e", 0.4633, 0.5858, 0.0174], ["Cl", "4e", 0.0389, 0.7346, 0.7711], ["Cl", "4e", 0.2789, 0.0521, 0.0587]], "relaxed_in": "r²SCAN+rVV10", "starting_structure": "a measured one from the Crystallography Open Database"}, "ground_state": {"method": "r²SCAN+rVV10", "program": "dft", "energy_above_hull_meV_per_atom": 45, "magnetic_order": "none"}, "notes_on_the_results": {"notes": ["Every transition is moved up by 0.78 eV, which makes the least direct gap 3.46 eV, as in HSE06. The band gap in HSE06 is 3.38 eV, and without phonons nothing is absorbed between the two.", "The transition across r²SCAN+rVV10's least direct gap, at Γ, is forbidden or nearly so: its Kane energy 2|p|²/m is under 0.01 eV. The first transition at that point whose mean Kane energy is 1 eV or more lies 1.25 eV higher.", "Direct absorption that is under 1 per μm, but can still matter in a thick piece, begins at the least direct gap of 3.46 eV.", "Some polarisation reaches 1 per μm at 4.33 eV, and at 4.51 eV all of them do, a spread of 0.18 eV. The first polarisation lies along c and the last perpendicular to the bc plane, 90° apart.", "Up to 10 eV, the mean ε₂, smoothed, has peaks of 2.0 at 4.6 eV and 2.7 at 8.9 eV."]}, "run_times": {"this_property": ["HSE06 single point with band energies (50 atoms, 3×3×3 k-mesh, bands at 5 k-points): 35 s on 32 vCPUs (AMD EPYC).", "r²SCAN+rVV10 single point with independent-particle optics, 2 runs (50 atoms, 36 k-points): 21 s (1 k-point for the optics, 72 empty bands) and 8.9 min (126 empty bands) on 16 vCPUs.", "Together these used 2.8 vCPU-hours."]}}